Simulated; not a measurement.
{"material": "amorphous Al₈₈Si₁₂ oxynitride with 16% N", "nominal_atomic_percent": {"Al": 36.0, "N": 9.45, "O": 49.64, "Si": 4.91}, "how_its_cells_were_made": "The learned potential PET-MAD-S 1.6 cooled 6 melts of about 100 atoms (starting temperature 3500 to 4000 K) at 78 to 88 K/ps, with its pressure corrected to DFT's, to 45% of their starting temperature, and then to 300 K in a few ps. VASP, in r²SCAN+rVV10 without spin, then relaxed each glass's atoms and volume at 0 K. Springs kept the hot anions from pairing. So fast a quench leaves more disorder than a real glass has, and the composition may really crystallise or unmix.", "cell": "Number 5 of 6. One cell's values scatter about the glass's.", "atoms_in_the_cell": {"Al": 35, "N": 9, "O": 49, "Si": 5}, "structure": {"method": "A learned potential's quench, last relaxed in r²SCAN+rVV10 by our DFT code.", "cubic_cell_side_angstrom": 10.263, "positions_angstrom": {"Al": [[4.43, 2.35, 0.8], [0.12, 8.46, 2.3], [4.87, 9.49, 4.41], [2.82, 8.89, 2.69], [1.83, 3.25, 0.64], [7.17, 9.22, 2.31], [1.62, 1.07, 3.72], [0.03, 0.58, 10.06], [0.44, 6.56, 9.06], [1.86, 6.75, 6.13], [7.87, 5.99, 2.92], [4.54, 5.8, 7.18], [3.81, 1.6, 5.28], [9.35, 3.56, 9.49], [4.85, 9.58, 10.16], [2.31, 6.13, 1.22], [1.37, 2.37, 6.08], [5.26, 7.38, 2.2], [5.45, 4.34, 4.77], [4.21, 5.38, 9.99], [10.01, 4.74, 6.75], [2.37, 1.5, 8.43], [6.32, 1.75, 3.47], [2.07, 9.09, 10.01], [8.92, 7.62, 6.71], [7.42, 4.77, 7.03], [6.66, 2.27, 6.36], [9.01, 0.86, 2.61], [2.2, 4.47, 8.21], [8.88, 3.33, 4.51], [5.7, 4.55, 1.82], [6.4, 9.71, 7.16], [3.55, 8.78, 7.08], [8.14, 8.73, 8.96], [7.17, 0.88, 10.04]], "N": [[1.08, 5.76, 7.48], [4.87, 9.64, 6.18], [2.39, 4.79, 10.03], [9.64, 5.34, 10.0], [5.42, 2.41, 5.01], [1.49, 4.77, 2.48], [2.35, 2.6, 4.51], [4.33, 6.01, 1.46], [5.22, 3.88, 0.04]], "O": [[8.69, 5.91, 6.39], [4.24, 8.15, 3.46], [9.63, 8.58, 5.47], [5.78, 8.76, 1.19], [3.04, 2.88, 1.97], [8.12, 2.0, 3.65], [0.69, 0.76, 5.41], [1.77, 7.53, 2.24], [6.42, 9.67, 9.03], [3.55, 7.07, 6.45], [3.38, 0.28, 3.92], [7.62, 3.6, 5.66], [3.26, 9.5, 1.06], [1.72, 7.35, 9.97], [8.93, 9.37, 2.85], [6.2, 10.23, 3.53], [7.36, 0.81, 6.8], [8.97, 3.81, 7.81], [1.82, 8.67, 6.27], [6.25, 3.29, 7.75], [3.6, 9.2, 8.83], [7.45, 8.31, 7.29], [0.36, 1.49, 2.62], [7.36, 5.36, 1.27], [8.74, 0.14, 9.4], [0.96, 6.21, 4.74], [2.9, 1.32, 6.77], [2.96, 2.1, 9.95], [9.16, 4.79, 3.58], [0.52, 9.5, 0.86], [4.75, 6.42, 8.75], [6.91, 7.5, 2.97], [0.04, 3.46, 5.54], [5.36, 1.03, 0.12], [1.34, 2.91, 7.82], [9.69, 7.87, 8.31], [3.9, 4.68, 4.0], [1.22, 9.37, 3.69], [1.34, 0.17, 8.96], [7.67, 0.6, 1.46], [0.22, 2.42, 0.04], [7.17, 5.22, 8.96], [9.62, 6.83, 2.62], [7.95, 7.57, 10.25], [6.47, 4.93, 3.45], [5.91, 5.4, 6.18], [3.58, 4.36, 7.2], [7.69, 2.71, 9.87], [5.61, 2.73, 2.22]], "Si": [[6.49, 3.7, 9.29], [0.33, 5.67, 3.35], [2.7, 3.82, 3.35], [8.1, 5.98, 10.19], [0.7, 9.4, 5.32]]}}, "density": {"method": "The volume that VASP's r²SCAN+rVV10 gave after the learned potential's quench.", "known_error": "It was 4% from the measured density (root mean square) in 45 oxide glasses and dense films.", "g_per_cm3": 3.06}, "thermal_conductivity": {"method": "Calculated by the harmonic theory of Allen and Feldman, in r²SCAN+rVV10 without spin, by our plane-wave PAW DFT code. That relaxed the cell's atoms again at its volume, to 0.003 eV/Å, and found its force constants by perturbation theory, at 500 eV and Γ. They were interpolated to 4×4×4 wavevectors, with the long-ranged forces of the Born charges. A mode's diffusivity sums its couplings to the others by the heat flux, and we gave that sum's delta function a Gaussian's standard deviation of 1.6 meV, which is four spacings of the lower half of the modes. The modes have Bose–Einstein statistics, and the structure is frozen at every temperature. Anharmonicity, the long free paths of sound waves, any electrons' heat and a film's interfaces are left out.", "known_error": "It usually reads low, and it failed its check on films. For about 55 bulk oxide glasses at room temperature, it gave a median 0.8 of the measured value, and 0.65 to 1.1 for eight in ten. About a quarter of those were measured as diffusivities, which we multiplied by our own heat capacities. For 19 oxide and nitride films the median was 0.8 too, but that range was 0.5 to 1.6, and it predicted the changes between one laboratory's films no better than assuming none. In–Zn and In–Ga–Zn oxides read 0.45 to 0.75, and no oxide of Hf or Zr could be checked. Other temperatures are nearly unchecked, and the cold values can be much lower still, as Si₃N₄'s was at 100 K.", "cautions": ["Some of these results are doubtful; see the notes after them."], "at_300_k_w_per_m_k": 1.42, "along_x_y_and_z_at_300_k_w_per_m_k": [1.59, 1.34, 1.34], "by_temperature_w_per_m_k": {"100 K": 0.526, "150 K": 0.847, "200 K": 1.1, "250 K": 1.29, "300 K": 1.42, "400 K": 1.6, "500 K": 1.71, "600 K": 1.77}, "notes_on_the_results": {"cautions": ["In this cell, halving or doubling the Gaussian changes the value at 100 K by 12%."]}}, "dielectric_response": {"method": "Perturbation theory in r²SCAN+rVV10 by our DFT code, on a shifted 2×2×2 mesh, with the ions' part from the harmonic modes at Γ. One soft mode can dominate that part in a cell.", "known_error": "These weren't themselves checked against measurements. In 356 oxide cells both constants were a median 2% above those of a method in VASP, whose static constant erred by about 25% against measured oxides. That one was 1.6 to 1.8 times too high for five of nine films with much La or Zr, and only 0.4 to 0.6 of the four highest measured constants, those of Nb₂O₅, SrTa₂O₆, LaLuO₃ and a bismuth borate.", "electronic_dielectric_constant": 2.97, "static_dielectric_constant": 7.79, "mean_born_charges_e": {"Al": 2.72, "N": -2.18, "O": -1.87, "Si": 3.15}}, "run_times": ["r²SCAN+rVV10 relaxation, perturbation theory with a field and Allen–Feldman sums in our DFT code (98 atoms): 352 s on 16 vCPUs (AMD EPYC)."]}